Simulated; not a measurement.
{"formula": "Cr3MnIr12", "space_group": "P4/mmm", "property": "magnetic moments under pressure", "method": {"name": "r²SCAN, from cells of slightly less and more volume with the shape and atoms relaxed, at 0 K", "program": "dft", "known_error": "In our tests of r²SCAN on three strongly magnetic metals, the net moment's fall with pressure was within 12% of the measured one in two of them, but three times too small in YFe₂, and in 29 crystals whose d ln m/d ln V was 1 or more, another meta-GGA found no magnetic order in half, and typically differed by a factor of two in the rest."}, "notes": ["The values leave out spin–orbit coupling.", "The remaining notes are on the crystal's structure and ground state.", "r²SCAN puts the magnetic metals Cr, Fe and Co too low in energy beside many of their compounds, so one that has been made can seem unstable, most of all where that element is among its competing phases.", "r²SCAN can give a metal moments that are too large, or that the real one lacks, and can choose the wrong order."], "structure": {"cell": {"a": 3.806, "c": 15.241}, "sites": [["Cr", "1a", 0, 0, 0], ["Cr", "2g", 0, 0, 0.2516], ["Mn", "1b", 0, 0, 0.5], ["Ir", "1c", 0.5, 0.5, 0], ["Ir", "1d", 0.5, 0.5, 0.5], ["Ir", "2h", 0.5, 0.5, 0.249], ["Ir", "4i", 0, 0.5, 0.1245], ["Ir", "4i", 0, 0.5, 0.3728]], "relaxed_in": "r²SCAN", "starting_structure": "a calculated one from the Alexandria database"}, "values": {"log_moment_slope_with_log_volume": 2.04, "hydrostatic_bulk_modulus_GPa": 310}, "ground_state": {"method": "r²SCAN", "program": "dft", "energy_above_hull_meV_per_atom": 1, "magnetic_order": "ferromagnetic"}, "notes_on_the_results": {"notes": ["With 2% less and more volume (steps of 0.02 in ln V), and the shape and atoms relaxed, in the same magnetic order, the pressure changes by +6.54 and −5.87 GPa, which is a bulk modulus of 310 GPa. Each 1% of volume changes a by 0.34% and c by 0.33%.", "The integral of the spin density's size, which is 0.91 μB per atom, changes by −4.01% when squeezed and by +4.14% when stretched, so d ln m/d ln V is 2.04. The net moment changes by −0.033 and +0.047 μB per formula unit."]}, "run_times": {"this_property": ["r²SCAN relaxation in a fixed cell, 5 runs (16 atoms, 392 k-points, spin-polarised): from 37 s (3 steps) to 84 s (4 steps) on 16 vCPUs (Intel Xeon), summing to 4.7 min."]}}